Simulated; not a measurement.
{"formula": "RbScI4", "space_group": "C2/c", "property": "relaxed structure and formation energy", "method": {"name": "r²SCAN+rVV10", "program": "our DFT code"}, "notes": ["A learned potential took the relaxation's first steps, and DFT finished it. No distortion of lower symmetry was looked for, except any that an order of spins or orbitals brings, so the crystal may be unstable against one.", "The values with spin–orbit coupling rest on a further run, with no atom moved. All the others leave it out. In our tests on six compounds, our DFT code and VASP differed by 0.01 eV per atom on average in the coupling's effect on the formation energy.", "The hull is built from a list of measured and predicted phases of these elements, in the same method. Most of those were relaxed by a learned potential and then loosely by DFT, which in a few left the potential's cell as it was.", "In our tests the cohesive energies of 22 transition metals missed by 0.4 eV per atom on average, and a compound carries its elements' errors in proportion.", "A label such as I1 counts that element's sites, in the structure's order.", "The formation energy is relative to bcc Rb, hcp Sc (ferromagnetic in r²SCAN+rVV10, unlike the real metal; the moments lower that metal by about 40 meV per Sc atom) and solid I₂.", "Our list of phases has no other structure of this formula, so none was compared.", "The gap of a halide in r²SCAN+rVV10 is typically 25 to 35% too narrow, by our tests.", "With spin–orbit coupling a gap in r²SCAN+rVV10 is usually too narrow, so it needn't be nearer the real one than the gap without."], "values": {"formation_energy_eV_per_atom": -1.476, "energy_above_hull_meV_per_atom": 65, "cohesive_energy_eV_per_atom": 3.29, "band_gap_eV": 2.6, "gap_is_direct": false, "least_direct_gap_eV": 2.64, "density_g_per_cm3": 3.44, "volume_Å3_per_atom": 51.35, "magnetic_order": "none", "formation_energy_with_spin_orbit_eV_per_atom": -1.459, "band_gap_with_spin_orbit_eV": 2.32, "least_direct_gap_with_spin_orbit_eV": 2.36, "dimensions_of_bonding": 3, "is_polar": false, "nearest_neighbours_Å": {"Sc–I": 2.81, "Rb–I": 3.55}, "neighbours": {"Rb": "6 I (2 at 3.55, 2 at 3.62 and 2 at 3.88 Å)", "Sc": "6 I (2 at 2.81, 2 at 2.93 and 2 at 2.94 Å) [ScI₆ octahedron, angles 85 to 97°]", "I1": "2 Sc at 2.93 and 2.94 Å (95° apart) and 1 Rb at 3.88 Å", "I2": "1 Sc at 2.81 Å and 2 Rb at 3.55 and 3.62 Å"}, "lowest_mixture_of_other_formulas": [{"formula": "Rb3ScI6", "space_group": "P4_2/m", "share_of_atoms": 0.556, "formation_energy_eV_per_atom": -1.623, "structure_is_by_analogy": true}, {"formula": "ScI3", "space_group": "R-3", "share_of_atoms": 0.444, "formation_energy_eV_per_atom": -1.437, "structure_is_by_analogy": true}], "energy_above_that_mixture_meV_per_atom": 65}, "structure": {"cell": {"a": 11.195, "b": 15.861, "c": 7.398, "beta": 110.26}, "sites": [["Rb", "4e", 0, 0.2708, 0.25], ["Sc", "4e", 0, 0.9286, 0.25], ["I", "8f", 0.1525, 0.0627, 0.1604], ["I", "8f", 0.1736, 0.1934, 0.7171]], "relaxed_in": "r²SCAN+rVV10", "before_relaxation": {"source": "a calculated one from the Alexandria database", "space_group": "C2/c", "cell": {"a": 11.014, "b": 17.187, "c": 7.553, "beta": 106.86}, "sites": [["Rb", "4e", 0, 0.2483, 0.25], ["Sc", "4e", 0, 0.9329, 0.25], ["I", "8f", 0.1521, 0.0563, 0.1399], ["I", "8f", 0.175, 0.1813, 0.7078]]}}, "notes_on_the_results": {"notes": ["Through its 6 I, Sc shares edges with 2 Sc. That count leaves out Rb.", "No moments survive from a start with parallel spins.", "The band gap is indirect, from Γ to the zone-boundary point k = (0.5, 0.5, −0.5). The least direct gap lies at Γ. Here k is in the reciprocal axes of the conventional cell."], "on_the_method": {"known_error": "On compounds with a large volume per atom in our tests, it missed measured formation enthalpies by 0.06 eV per atom and volumes by 1.7% on average. Its competing phases and elements may have used any of our builds. Put on one zero, their energies agreed within 0.13 meV per atom in nine of ten, but about one magnetic run in fifty ended in another state."}}, "run_times": {"relaxation_and_ground_state": ["The learned potential PET-MAD, first guess at the structure, which DFT may not use (12 atoms): 9 s on 4 vCPUs (Intel Xeon).", "Our DFT code, r²SCAN+rVV10 single point, 2 runs (12 atoms): 14 s (12 k-points) and 16 s (20 k-points, spin-polarised) on 4 vCPUs.", "Our DFT code, r²SCAN+rVV10 relaxation, 3 runs (12 atoms): from 11 s (24 k-points, 2 steps) to 14 s (75 k-points, 2 steps) on 16 vCPUs (Intel Xeon), summing to 39 s.", "Our DFT code, r²SCAN+rVV10 single point with band energies, 3 runs (12 atoms, 24 k-points): from 9 s (bands at 51 k-points) to 20 s (bands at 34 k-points) on 16 vCPUs, summing to 40 s.", "Our DFT code, r²SCAN+rVV10+SOC single point with band energies, 2 runs (12 atoms, 12 k-points): 11 s (with a search for the band edges over many further k-points) and 27 s (bands at 9 k-points) on 16 vCPUs.", "Together these used 34 vCPU-minutes."]}}